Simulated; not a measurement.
{"formula": "TaFeRuPt", "space_group": "Pmmm", "property": "magnetic ground state among collinear orders", "method": {"name": "r²SCAN", "program": "dft", "known_error": "On metals of V to Ni other than oxides and halides in our tests, it told rightly whether a magnet has a net moment or is an antiferromagnet in 82 of 96, made strong magnets' net moments 14% too large on average, and gave moments to 13 of 22 that have no magnetic order. Its competing phases and elements may have used any of our builds. Put on one zero, their energies agreed within 0.13 meV per atom in nine of ten, but about one magnetic run in fifty ended in another state."}, "notes": ["The moments are spins alone, and a site's is that within a sphere whose radius is about 0.4 of its atom's shortest bond.", "The values with spin–orbit coupling rest on a further run, with no atom moved and the spins started along c. All the others leave it out.", "Moments that are too large can reverse the polarisation's sign, as they do in iron.", "r²SCAN puts the magnetic metals Cr, Fe and Co too low in energy beside many of their compounds, so one that has been made can seem unstable, most of all where that element is among its competing phases.", "In our tests r²SCAN made most magnetic metals' net moments too large, a few by over half. A weak moment can be several times too large, and even a large one may not be real."], "caution": "Some of these results are doubtful; see the notes after them.", "structure": {"cell": {"a": 3.713, "b": 3.845, "c": 4.071}, "sites": [["Ta", "1a", 0, 0, 0], ["Fe", "1g", 0, 0.5, 0.5], ["Ru", "1f", 0.5, 0.5, 0], ["Pt", "1d", 0.5, 0, 0.5]], "relaxed_in": "r²SCAN", "starting_structure": "a calculated one from the Alexandria database"}, "values": {"magnetic_order": "ferromagnetic", "kind_of_order_is_decided_in_this_method": true, "net_moment_μB_per_formula_unit": 2.7, "magnetisation_T": 0.54, "site_moments_μB": {"Ta": -0.28, "Fe": 2.84, "Ru": 0.33, "Pt": 0.08}, "spin_polarisation_at_fermi_level_percent": -54, "with_spin_orbit": {"sizes_of_spin_moments_μB": {"Ta": 0.27, "Fe": 2.83, "Ru": 0.32}, "net_spin_moment_μB_per_formula_unit": 2.71}, "without_it_on_the_same_k_points": {"sizes_of_spin_moments_μB": {"Ta": 0.28, "Fe": 2.84, "Ru": 0.33}, "net_spin_moment_μB_per_formula_unit": 2.7}, "list_of_orders": [{"order": "parallel spins", "energy_meV_per_magnetic_atom": 0}, {"order": "spins opposed in none of the Fe–Fe pairs at 3.72 Å, all at 3.85 Å and all at 4.07 Å", "energy_meV_per_magnetic_atom": 23}, {"order": "spins opposed in half of the Fe–Fe pairs at 3.72 Å, none at 3.85 Å and none at 4.07 Å", "energy_meV_per_magnetic_atom": 34}, {"order": "spins opposed in none of the Fe–Fe pairs at 3.72 Å, none at 3.85 Å and all at 4.07 Å", "energy_meV_per_magnetic_atom": 51}, {"order": "spins opposed in all of the Fe–Fe pairs at 3.72 Å, none at 3.85 Å and none at 4.07 Å", "energy_meV_per_magnetic_atom": 63}]}, "ground_state": {"method": "r²SCAN", "program": "dft", "energy_above_hull_meV_per_atom": 40}, "notes_on_the_results": {"notes": ["By their coarse meshes of k-points, the list's energies can be several meV off.", "The polarisation is averaged over about 0.1 eV, and is negative since it favours the minority spin.", "The opposed moments on Ta are too small to count in the order's name, and over 0.5 μB they would make it ferrimagnetic.", "This is the lowest state found from 11 collinear starts. The list's distances and energies, per Fe, are from rougher runs with fewer k-points, on the structure relaxed from parallel spins. With the two compared states relaxed and with the full k-points, the best other state lies 16.6 meV per Fe higher. The list leaves out further states, from +69 up."]}}